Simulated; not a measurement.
{"formula": "Na2RhF6", "space_group": "P4_2/mnm", "property": "Bader charges", "method": {"name": "r²SCAN, with Bader's analysis of the density", "program": "our DFT code", "known_error": "In our tests on over 100 crystals, our DFT code's and VASP's mean charges of an element differed by 0.01 e in the median, and by about 0.3 e at most, in perchlorates, where our DFT code's match a calculation with all the electrons."}, "notes": ["A Bader charge is not an oxidation state: in a salt it's usually smaller, and in an alloy it also counts how the atoms share the space.", "Our own script averages the atoms' charges, and gives any maximum of the density on a bond between two like atoms of a non-metal or metalloid to those atoms.", "The remaining notes are on the crystal's structure and ground state.", "r²SCAN can choose the wrong magnetic order, or give one to a crystal that really has none."], "caution": "The crystal's structure or ground state is in some doubt; see the notes after the results.", "values": {"mean_charges_e": {"Na": 0.91, "Rh": 2.04, "F": -0.64}, "mean_basin_volumes_Å3": {"Na": 8.2, "Rh": 10.6, "F": 16.1}}, "structure": {"cell": {"a": 4.981, "c": 9.961}, "sites": [["Na", "4e", 0, 0, 0.3338], ["Rh", "2a", 0, 0, 0], ["F", "4f", 0.27, 0.27, 0], ["F", "8j", 0.3152, 0.3152, 0.3571]], "relaxed_in": "r²SCAN", "starting_structure": "a calculated one from the Alexandria database"}, "ground_state": {"method": "r²SCAN", "program": "our DFT code", "energy_above_hull_meV_per_atom": 0, "magnetic_order": "antiferromagnetic", "kind_of_order_is_decided_in_this_method": false}, "notes_on_the_results": {"notes": ["The remaining notes are on the crystal's structure and ground state.", "The magnetic order is undecided, since the lowest states are too close to rank with confidence.", "The gap depends on the order: in r²SCAN and on the same k-points, another state, with a net moment of 1.0 μB per formula unit, has a gap that is 0.15 eV narrower.", "Without a U, the gap in r²SCAN of a compound with moments on an open d shell can be several times too narrow.", "The ground state leaves out spin–orbit coupling, which is strong on Rh, and can change or remove the moments, and with them the order and any gap."]}, "run_times": {"this_property": ["Our DFT code, r²SCAN single point with Bader charges (36 atoms, 96 k-points, spin-polarised): 34 s on 16 vCPUs (Intel Xeon)."]}}